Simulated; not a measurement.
{"formula": "AmOBr", "space_group": "P4/nmm", "property": "optical response and colour of a metal", "method": {"name": "r²SCAN", "program": "dft", "known_error": "In our tests on 21 metals, its reflectance near 633 nm missed the measured one by 4 percentage points in the median, but by 19 to 28 in copper, TiN and AuAl₂, and in an earlier test by 38 in VN."}, "notes": ["The spectrum is that of independent particles, without local fields or spin–orbit coupling. The free electrons' damping isn't calculated, but taken as 0.1 eV. The transitions between bands are smeared by 0.1 eV, and their lifetimes, which would smooth peaks and dips, are left out.", "A reflectance is a flat surface's at normal incidence, and the colour is that of its mirror reflection in daylight. They and ε are means over polarisations. The film is free-standing and has that mean ε, and the sunlight is AM1.5G. The sphere is far smaller than the wavelength, and a value for a range is a mean over photon energy.", "The lowest plasmon is taken as the first energy at which ε₁ rises through zero with an ε₂ under 2, or under 5 if that zero is sharp. The strongest peak of energy loss can lie far higher. Over 8 eV ε₁ often grazes zero, so the plasmon can be many eV wide, and another zero could have counted. Its energy hasn't been tested against measurement.", "The remaining notes are on the crystal's structure and ground state.", "Nearly all the compounds of Am from which the hull is built are copies of like elements' compounds, so a missing competing phase is likelier than usual.", "A partly filled 5f shell has several states in r²SCAN, and a calculation can end in one that is up to 0.1 eV per atom above the lowest, with another gap and another ranking of the magnetic orders. In our tests against measurement, r²SCAN bound trivalent americium too weakly, by about 0.8 eV for each Am atom, and tetravalent by 0.4. So it can make americium divalent where it really isn't.", "The ground state's moments on americium are the spins alone, without the orbital moments that spin–orbit coupling brings. In trivalent americium, the usual kind, the orbital moment cancels the spin, so americium may really have no moment.", "r²SCAN can give a metal moments that are too large, or that the real one lacks, and can choose the wrong order."], "caution": "The crystal's structure or ground state is in some doubt; see the notes after the results.", "values": {"unscreened_plasma_energy_of_free_electrons_eV": 0.52, "least_unscreened_plasma_energy_over_polarisations_eV": 0.03, "polarisation_of_plasmon_and_onset": "across c", "lowest_plasmon_eV": 13.74, "interband_onset_eV": null, "reflectance_percent": {"450 nm": 15, "550 nm": 14, "633 nm": 12, "650 nm": 12}, "permittivity_at_633_nm": {"ε1": 4.3, "ε2": 0.16}, "interband_ε2": {"0.5 eV": 3.6, "0.75 eV": 3.6, "1 eV": 2.3, "1.25 eV": 1.3, "1.5 eV": 0.89, "2 eV": 0.16, "3 eV": 0.52, "5 eV": 1.8}, "colour_CIELAB": {"L*": 43, "a*": -2, "b*": -3, "C*": 4}, "sunlight_absorbed_by_an_opaque_piece_percent": 87, "daylight_through_a_10_nm_film_percent": 94, "width_of_hyperbolic_range_eV": 0.0, "absorption_of_a_small_sphere_in_water_um2_per_um3": {"400 to 700 nm": 1.2, "700 to 1350 nm": 3.2}, "mean_interband_ε2_from_800_to_2500_nm": 2.3}, "structure": {"origin_choice": 2, "cell": {"a": 3.937, "c": 8.488}, "sites": [["Am", "2c", 0.25, 0.25, 0.1445], ["O", "2a", 0.75, 0.25, 0], ["Br", "2c", 0.25, 0.25, 0.6651]], "relaxed_in": "r²SCAN", "starting_structure": "a measured one from the Crystallography Open Database"}, "ground_state": {"method": "r²SCAN", "program": "dft", "energy_above_hull_meV_per_atom": 0, "magnetic_order": "ferromagnetic", "kind_of_order_is_decided_in_this_method": false}, "notes_on_the_results": {"notes": ["The free electrons' plasma energy is 0.52 eV (0.6 across c and 0.0 along c). The plasmon is given for light polarised across c, where the crystal conducts best. That polarisation's ε₁ first rises through zero at 0.40 eV, but with an ε₂ of 5.8 that is too damped to count as a plasmon. The lowest zero that is sharp, or has little loss, is the plasmon at 13.74 eV.", "Up to 8 eV, the mean ε₂ of the transitions between bands has a local peak of 0.51 at 2.9 eV. For light polarised across c, the ε₂ of the transitions between bands is already over 1 at 0.3 eV, the lowest energy that is looked at, so no onset is given. But it falls under 1 higher up. Counting only energies below 5 eV, it stays there longest from 1.54 eV, and that stretch ends at 3.89 eV. A clear window, in which it stays under 1 just above the plasmon, is looked for only where the plasmon lies under 5 eV.", "Between 0.5 and 5 eV, a small sphere of it in water absorbs with its most prominent peak at 0.76 eV, where its cross-section for each volume is 5.4 μm² per μm³ and ε is 2.6 + 3.2i for the polarisation that absorbs most. By 5 eV that cross-section has risen further, to 11. The sphere's plasmon needs ε₁ near −3.5 and a small ε₂.", "From 0.3 eV, the lowest energy that is looked at, to 0.39 eV, ε₁ is negative for one polarisation and positive for another. But to count as hyperbolic it has to be larger in size than ε₂ in both, and no such range is 0.05 eV wide. Within that stretch it comes nearest at 0.30 eV, where ε is −4.0 + 11i across c and 7.0 + 1.9i along c.", "These are the figures of the magnetic order that is given, and can change much with that order. The plasma energy and colour can be far off if the moments are false. Correlation, which makes the electrons of a narrow f band heavier, is left out, so the real plasma energies are probably lower. Local fields would change ε most for light polarised perpendicular to its layers. r²SCAN misplaces the f levels of Am, so the transitions from or to them are unreliable.", "The remaining notes are on the crystal's structure and ground state.", "Its volume ends 9% larger and its cell's c ends 11% longer than in the measured structure from which it began, which is beyond the usual error.", "The magnetic order is undecided, since the lowest states are too close to rank with confidence.", "r²SCAN puts the filled 5f levels of americium too high and the empty ones too low, which can close a gap, and then makes its magnetic order unreliable. Such salts are usually insulators, so the real crystal may well have a gap.", "Spin–orbit coupling takes the ground state's density of states at the Fermi level from 0.31 to 1.14 per eV per atom. So large a change may come from a sharp peak, and is then unreliable."]}, "run_times": {"this_property": ["r²SCAN single point with independent-particle optics (6 atoms, 648 k-points, 62 empty bands, spin-polarised): 41 min on 4 vCPUs (AMD EPYC)."]}}